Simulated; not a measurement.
{"film": "CoAl", "face": "CoAl(110)", "precursor": "Co(iPr-dad)2", "co_reactants": ["Al(CH3)2Cl", "H2"], "abbreviations": {"iPr-dad": "1,4-diisopropyl-1,4-diazabutadiene, C8H16N2"}, "about": "A calculated cycle of thermal atomic layer deposition (ALD), in growth on one face of the film itself, so it says nothing of nucleation on another material. Its values are calculated, and use a measurement only where they say so. The precursor and the process may never have been tried, and volatility wasn't calculated. * marks an adsorbed species, (g) a gas and (s) a solid. Formulas show which atoms are joined, and no multiple bonds.", "caveat": "In rev-vdW-DF2's tests of this slab with Cl, CO and an adatom, a finer k-mesh than the energies' moved an energy of adsorption by up to 0.02 eV (0.8%), a wider cell (where the site was the same) by 0.006 eV (0.3%), and more held layers by 0.04 eV (1.9%), where the percentages are of those energies' mean size. The clean slab has no moment in rev-vdW-DF2, but r²SCAN+rVV10 has a magnetic state that is 41 meV an atom lower, which isn't used.", "series": ["Thermal ALD on CoAl(110) with Al(CH3)2Cl and then H2, in which the metal's precursor changes", "Thermal ALD on CoAl(110) from Co(iPr-dad)2, in which the co-reactant changes", "Thermal ALD from Co(iPr-dad)2 and Al(CH3)2Cl and then H2, in which the film or its face changes"], "conditions": "Co(iPr-dad)2 at 10 Pa for 2 s, then Al(CH3)2Cl at 100 Pa for 10 s, then H2 at 100 Pa for 10 s, each followed by 5 s in vacuum. Single Al(CH3)2Cl units are in equilibrium with larger molecules, which are taken to land as such units with no barrier.", "method": {"slab": "The slab was cut from the crystal at rev-vdW-DF2's lattice (a = 2.839 Å), and is 6.2 Å thick, with its lowest 50% of atoms held and Al and Co outermost. It's the face that NiAl and RhAl have lowest in rev-vdW-DF2, and its surface energy is 5% above that of CoAl's own lowest, (210), at the middle of the film's range of chemical potentials.", "dft": "Plane-wave PAW DFT in our DFT code. Each adsorbed fragment and each step was calculated alone on a slab about 11 to 14 Å wide. Learned potentials proposed poses and paths, and rev-vdW-DF2 gave the structures and the adsorbates' harmonic vibrations. r²SCAN+rVV10, optB88-vdW and RPBE are single points on those. optB88-vdW is close kin to rev-vdW-DF2, so their agreement shows little. RPBE has no dispersion, and can leave a molecule unbound on those structures, which acts as a false barrier to its landing, so its kinetics means little for bulky precursors. r²SCAN+rVV10 would make this slab a magnet, so for states with a moment it ran without spin, and rev-vdW-DF2's change with spin was added. ", "network": "The steps were listed by rule: the loss of each ligand, the scissions of small fragments, chosen transfers of H and of ligands, and the ways to volatile products. A step outside that list may be faster. A metal complex or silane that any of our cycles doses is taken only in the pose in which it lands, even where a step makes it on the face. Some have a form that is lower by 0.2 to about 2 eV, so such a step can be far too slow. A larger ligand breaks down only by the one or two routes that a rough search with the learned potential PET-MAD found easiest, and takes H in one order. That choice matters: for one Ru precursor, adding other cycles' carbon fragments cut the growth 7 to 600 times, and the precursor's own deposition thousands of times. The co-reactant by itself runs on all this cycle's steps, which depend on the precursor's ligands, so its own deposit, and whether growth counts as self-limited, can differ greatly between cycles on one face.", "rates": "Harmonic transition-state theory, on the adsorbates' own modes less a saddle's lowest, with those under 50 cm⁻¹ raised to that, and ideal gases with their full entropy. There's no tunnelling, and equivalent paths count once. Diffusion and a molecule's landing in its adsorbed state are assumed to have no barrier. An atom joins or leaves a solid, with no barrier, as a bare adatom. On a flat face a lone one usually lies well above the solid, so the last ligand may leave more easily at a real step or island. A metal atom can also do so with one of the face's O, as at a kink, and in a further run with one halogen. Either can give etching, which may or may not be real. Where DFT's layers of a compound film's own elements, or of Al or Zn, gather into islands, atoms also pass straight between those and the solids, which can speed etching as well as growth, though a step's values are a lone adatom's. Other atoms first have to leave theirs.", "simulation": "Our own mean-field rate equations, with 15 sites a nm² and nothing fitted to measurements, ran from the clean face for up to 100 cycles. Residues can go on building up for thousands, so even a growth that isn't marked as still changing may later fall, or stop. By-products never return, one with a metal, Si or B but no C or H leaves no faster than its vapour pressure in that functional allows (where it isn't also a reactant, and the calculated solids and 100 Pa of O2 can make it up; RPBE's is often many powers of ten above the others', and can give false etching), and the face keeps its structure. In a cycle, residues stay on top and block the face, and a solid that their chemical potentials favour is only noted. The precursor was also run by itself, on the steps that all its cycles on this face share, and once more with its metal's carbides, nitrides, oxides and phosphides free to grow and one atomic layer of the film within reach. Any carbon of its own can also become graphite, with no barrier, in a third such run, and in no other. In those three its own O, and its N except on a nitride, are crowded as its other fragments are. No other solid has a surface of its own, so the model can miss the growth of an oxide that ends a real window. The cycles ended sooner only where they repeated exactly, or were very slow to integrate. Any others are marked as still changing if their deposit varied by over 5% plus 0.005 atoms a nm² in the last 30, unless they swing. A swing's mean can depend on the time steps. The metal and each calculated compound of the film's two elements can grow, with no barrier to nucleation or to mixing, though a bare metal atom reaches a compound only through its pure solid, and one atomic layer of the earlier film can react in each cycle, or in the whole of a reactant's run by itself. Many windows rest on that depth. Bare foreign adatoms that are under 1e-20 a site name no solid, unless the face also holds islands of them, or bare carbon chains.", "crowding": "A fragment's binding weakens as in DFT's layers of it, or of one with the same two or more atoms other than H, and steeply beyond the densest, which a small cell can make too sharp for a large ligand. Any other, and NH3, is raised by the layer's spreading pressure times its van der Waals footprint, and if it's volatile by at most its binding. Any attraction in DFT's layers is left out, unless single atoms gather into islands. A gas with a calculated vapour pressure counts as volatile above 1e-4 Pa, a sharp switch that can itself start or stop the growth. Only this cycle's own layers lend their curves, so another cycle on this face may crowd the same fragment differently. A molecule that may lie on top of the layer takes almost no room, so one that evaporates slowly can pile up past a layer. A metal complex's saddle is raised as its reactants are, and any other by the mean of its two sides. There are no hydrogen bonds between unlike species, so NH3 and H2O are hindered too much. In 5678 of our rev-vdW-DF2 calculations of a fragment or a saddle in a layer of another, made after this rule was chosen, the mean rise was 0.52 eV, and 0.80 eV by this rule, whose mean error was 0.50 eV (77% of the rises' mean size). 40% of those layers were of O, CO, Cl or F, and 75% on pure metals. A full layer can jam, since a step's products need their whole size in it, which can give a false lack of growth. Growth can be very sensitive to those sizes: making one residue 7% smaller cut one cycle's a hundredfold, and giving fragments that differ only in H their own sizes, in place of one, moved some onsets by over 200 K, in several functionals alike. The model also assumes that H crowds only H, that bare metal atoms crowd only each other, that a co-reactant's own O, N, halogen, Si, B, Al or Zn species crowd only each other (but for O beside a halide or oxide precursor), and that all the rest crowd each other. In DFT's layers those groups do crowd each other. The assumption stands in for a real layer's defects and for reactions on top of it, so the groups' amounts can add up to more than a real face holds. One further run has a single group. Where a layer was calculated in two cells, and its lone fragment binds more strongly in the wider one than in the narrower, that gain is left out, as is any smaller repulsion."}, "checks_against_measurements": ["This model missed our pass mark against published processes (70% of each outcome right, and temperatures within 50 K, better than guessing their median and 75% in order). So did an earlier version, whose cases guided its changes. It ran at its own doses, on flat faces, and is fitted to no case, but wasn't built blind to any. Growth counted, self-limited or not, at any temperature that the paper tried, unless one foreign solid stayed favoured. The figures are rev-vdW-DF2's. Its new cases are too few for a pass. Of 6 processes that grew the metal, it grew it in 3, but all of those are just old cases with one more dose. In 6 that grew an oxide or a nitride, it grew no metal, but nothing else either. For 7 precursors, its temperatures of decomposition were a mean 219 K from the published ones (42% of the absolute temperature; +162 K with its sign), or 120 K (23%; +40 K) if their carbon can become graphite, against 85 K for guessing their median. Many of the published ones are only upper bounds, and one is disputed. On the old cases, which are no test of the changes, it grew the metal in 19 of the 24 that did (RPBE in 4, and rev-vdW-DF2 in 2 if every adsorbate crowds every other), and wrongly in 3 of the 11 that didn't. It was off by 78 K (16%; +58 K) in 18 lowest reported temperatures of growth, against 47 K for guessing, and by 267 K (50%; +255 K) in 8 of decomposition, or 126 K (24%; +37 K) with graphite, against 86 K. Temperatures outside 50 to 650 °C count as those ends, and without graphite 9 of the 15 precursors didn't decompose below 650 °C. Most of the processes that grew the metal burn the ligands of Ru, Rh or Ir, and none confirms the model's growth from a chloride, or of a silicide or an aluminide.", "Against the tabulated enthalpies of 26 whole reactions of 12 precursors (halides, carbonyls and RuO₄), for each molecule of precursor, the mean absolute error was 1.57 eV (47% of the mean size) in rev-vdW-DF2, 1.59 (47%) in r²SCAN+rVV10, 1.94 (57%) in optB88-vdW and 1.76 (52%) in RPBE. Every one was too far uphill in every method, so the methods' spread doesn't show this error. VASP repeated three of them in all but RPBE, and was a further 0.05 to 0.36 eV uphill (2% to 13% of the error). In rev-vdW-DF2, 93 differences between them of over 0.3 eV (5.1 on average) were 15% off, and 95% had the right sign. So rev-vdW-DF2 missed our pass mark (0.5 eV and 15%). For 3 that burn two precursors' ligands, the mean absolute error was 5.53 eV (8.9% of the mean size) in rev-vdW-DF2, 4.46 (7.1%) in r²SCAN+rVV10, 5.67 (9.1%) in optB88-vdW and 4.88 (7.8%) in RPBE. So rev-vdW-DF2 missed our pass mark (the same).", "Against 15 barriers of small molecules on Ru, Rh, Ir and NiAl, derived from measurements (three are those of functionals that match molecular beams, one of them RPBE), the mean absolute error was 0.41 eV (46% of the mean size) in rev-vdW-DF2, 0.50 (55%) in r²SCAN+rVV10, 0.35 (39%) in optB88-vdW and 0.16 (18%) in RPBE. On average rev-vdW-DF2 put the 7 from the gas 0.56 eV (77%) too low, the 5 splittings on the surface 0.29 eV (31%) too low and the 3 recombinations 0.28 eV (22%) too high. In rev-vdW-DF2, 29 differences between them of over 0.2 eV (0.87 on average) were 58% off, and 86% had the right sign. So rev-vdW-DF2 missed our pass mark (0.2 eV and 25%, with differences under 50% off and 85% right in sign). RPBE met it. Trends between faces are barely tested. No measured case had a halogen, a precursor or a large ligand, or was on Mo or a silicide.", "Against 9 binding energies of H, O and small molecules on Ru, Rh and Ir, derived from measurements, the mean absolute error was 0.33 eV (29% of the mean size) in rev-vdW-DF2, 0.49 (43%) in r²SCAN+rVV10, 0.33 (29%) in optB88-vdW and 0.29 (25%) in RPBE. In rev-vdW-DF2, all of them were too strong. RPBE's error is mostly that of NH₃ and two alkanes, which it binds too weakly or not at all. In rev-vdW-DF2, 7 differences between them of over 0.2 eV (0.61 on average) were 25% off, and 100% had the right sign. So rev-vdW-DF2 missed our pass mark (0.2 eV and 25%, with differences under 50% off and 85% right in sign). Trends between faces are barely tested. No measured case had a halogen, a precursor or a large ligand, or was on Mo or a compound."], "this_network": {"fragments": 90, "steps": {"with a saddle": 122, "with no saddle on their lowest proposed path": 6, "with an estimated top": 1, "dropped, since a fragment of theirs falls apart by itself": 1}, "layers": 17}, "how_steps_are_given": "Each functional's list is the reaction energy and the barrier (electronic, in eV), and log10 of the rate constant per second at 200, 300 and 400 °C. All are for the bare face, and count from reactants that lie apart, so crowding changes them. A rate is the constant times each reactant's coverage, and a landing's is for one site at its dose's pressure. The bonds and the prefactor are rev-vdW-DF2's, and the prefactor goes with the electronic barrier at 300 °C. The lists of fastest steps rank only scissions, chosen transfers and desorption, and not additions or most other reverse steps, which may be faster.", "cycle": {"simulation": "rev-vdW-DF2's at 375 °C", "outcome": "self-limited growth", "its last cycle's balance for each Co atom, to two figures, without traces but with side reactions, which an endless supply of gas can make huge": "Co(iPr-dad)2(g) + 3.1 Al(CH3)2Cl(g) + 2.6 H2(g) → 0.99 CoAl(s) + 0.046 Al(CH3)Cl2(g) + 0.49 AlCl3(g) + 1.6 AlCl(g) + 2 CH3CHCH2(g) + 2.2 C2H4(g) + 4 HCN(g) + 0.12 CH3(g) + 7.6 CH4(g)", "route": "One closed route along that cycle's net flows, for one unit of CoAl. Others run beside it, so its net reaction needn't be the balance. On balance this route takes up no H2.", "net": {"reaction": "Co(iPr-dad)2(g) + 3/2 Al(CH3)2Cl(g) → CoAl(s) + 1/2 AlCl3(g) + 13/6 CH3CHCH2(g) + 5/2 C2H4(g) + 4 HCN(g) + 7/2 CH4(g)", "electronic energy, and free energy at 200, 300 and 400 °C with each gas at 1 bar, in eV": {"rev-vdW-DF2": [5.91, -2.31, -3.85, -5.37], "r²SCAN+rVV10": [6.92, -1.3, -2.84, -4.36], "optB88-vdW": [5.86, -2.36, -3.9, -5.42], "RPBE": [2.89, -5.33, -6.87, -8.39]}, "agreement": "The functionals agree on the sign at 300 °C, where they differ by up to 4.03 eV, or 92% of its mean size.", "by_other_methods": {"about": "Enthalpy at 298 K, partly from measurement. The gases and the solid's free atoms are in each method, in Gaussians, with rev-vdW-DF2's vibrations. The atoms condense by their elements' measured enthalpies of sublimation (CRC Handbook, 2000), and a compound forms from its elements in rev-vdW-DF2. It has no spin–orbit coupling, whose lowering of a heavy atom would put deposition further downhill. No rate or simulation uses it. Against the tabulated enthalpies of 12 reductions of gaseous halides and oxides by H₂, the mean absolute error was 0.46 eV (20% of the mean size) in ωB97M-V, 0.55 (23%) in ωB97M(2) and 0.35 (15%) in CCSD(T). So ωB97M-V missed our pass mark (0.5 eV and 15%). On the 26 reactions by which the slabs' methods were checked, the mean absolute error was 0.72 eV (21% of the mean size) in ωB97M-V, 0.85 (25%) in ωB97M(2) and 0.32 (9.4%) in CCSD(T). On the 3 that burn ligands, the mean absolute error was 1.68 eV (2.7% of the mean size) in ωB97M-V, 1.68 (2.7%) in ωB97M(2) and 0.32 (2.1%) in CCSD(T) (on the 1 that gave a value). No scored case had Rh or Ir. The double hybrid ωB97M(2) can break down on Ni and Co complexes: it gives 4.0 eV for Ni(CO)4 → Ni + 4 CO, over twice CCSD(T)'s 1.9. No scored case had Co.", "enthalpy_at_25_°C_eV": {"ωB97M-V": 4.59, "ωB97M(2)": 4.6}}}, "doses": [{"dose": "Co(iPr-dad)2", "sum": "Co(iPr-dad)2(g) + Al* → CoAl(s) + 4 HCN(g) + 4 CCC* + 14 H2(g)", "steps": [{"step": "Co(iPr-dad)2(g) → Co(iPr-dad)2*", "rev-vdW-DF2": [-2.33, 0.0, 3.6, 3.6, 3.6], "r²SCAN+rVV10": [-2.47, 0.0, 3.6, 3.6, 3.6], "optB88-vdW": [-2.32, 0.0, 3.6, 3.6, 3.6], "RPBE": [1.42, 1.42, -21.8, -19.1, -17.1]}, {"step": "Co(iPr-dad)2* → Co(CH3CH(CH3)NCHCHNC(CH3)CH3)(iPr-dad)* + H*", "rev-vdW-DF2": [-1.91, 0.41, 10.1, 10.6, 11.0], "r²SCAN+rVV10": [-1.88, 0.56, 8.5, 9.3, 9.9], "optB88-vdW": [-1.72, 0.46, 9.5, 10.2, 10.6], "RPBE": [-1.75, 12.1, 12.3, 12.5], "bonds_at_the_saddle": "C–H 1.57 Å", "log10_prefactor": 14.2}, {"step": "Co(CH3CH(CH3)NCHCHNC(CH3)CH3)(iPr-dad)* → Co(iPr-dad)* + CH3CH(CH3)NCHCHNC(CH3)CH3*", "rev-vdW-DF2": [-0.4, 1.08, 1.9, 3.9, 5.3], "r²SCAN+rVV10": [2.1, 4.1, 5.4], "optB88-vdW": [-0.24, 0.96, 3.2, 4.9, 6.2], "RPBE": [-0.65, 0.57, 7.3, 8.3, 9.1], "bonds_at_the_saddle": "Co–N 2.74 Å", "log10_prefactor": 13.4}, {"step": "Co(iPr-dad)* → Co(CH3CH(CH3)NCHCHNC(CH3)CH3)* + H*", "rev-vdW-DF2": [-0.33, 0.12, 12.5, 12.6, 12.6], "r²SCAN+rVV10": [-0.38, 0.09, 12.7, 12.8, 12.8], "optB88-vdW": [-0.3, 0.15, 12.2, 12.3, 12.4], "RPBE": [-0.41, 0.2, 11.6, 11.8, 12.0], "bonds_at_the_saddle": "C–H 1.57 Å", "log10_prefactor": 13.6}, {"step": "Co(CH3CH(CH3)NCHCHNC(CH3)CH3)* → Co* + CH3CH(CH3)NCHCHNC(CH3)CH3*", "rev-vdW-DF2": [-0.3, 1.08, 1.7, 3.6, 5.0], "r²SCAN+rVV10": [-0.03, -0.5, 1.8, 3.4], "optB88-vdW": [-0.23, 1.02, 2.2, 4.1, 5.4], "RPBE": [-0.1, 1.16, 0.7, 2.8, 4.3], "bonds_at_the_saddle": "Co–N 2.67 Å", "log10_prefactor": 13.1}, {"step": "CH3CH(CH3)NCHCHNC(CH3)CH3* → CH3CH(CH3)NCHCHNC(CH2)CH3* + H*", "times": "2", "rev-vdW-DF2": [-0.7, 0.77, 7.0, 8.2, 9.0], "r²SCAN+rVV10": [-0.87, 0.71, 7.7, 8.8, 9.5], "optB88-vdW": [-0.6, 0.78, 7.0, 8.2, 9.0], "RPBE": [-0.46, 0.8, 6.7, 7.9, 8.8], "bonds_at_the_saddle": "C–H 1.53 Å", "log10_prefactor": 15.0}, {"step": "CH3CH(CH3)NCHCHNC(CH2)CH3* → CH3CH(CH3)NCHCHNC(CH)CH3* + H*", "times": "2", "rev-vdW-DF2": [-0.27, 0.25, 11.5, 11.9, 12.1], "r²SCAN+rVV10": [-0.28, 0.25, 11.6, 11.9, 12.1], "optB88-vdW": [-0.26, 0.28, 11.3, 11.7, 11.9], "RPBE": [-0.26, 0.28, 11.2, 11.6, 11.9], "bonds_at_the_saddle": "C–H 1.67 Å", "log10_prefactor": 14.1}, {"step": "CH3CH(CH3)NCHCHNC(CH)CH3* → CH3CH(CH3)NCCHNC(CH)CH3* + H*", "times": "2", "rev-vdW-DF2": [-0.47, 0.8, 5.8, 7.1, 8.0], "r²SCAN+rVV10": [-0.56, 0.73, 6.5, 7.7, 8.6], "optB88-vdW": [-0.42, 0.81, 5.7, 7.0, 8.0], "RPBE": [-0.47, 0.73, 6.5, 7.7, 8.5], "bonds_at_the_saddle": "C–H 1.46 Å", "log10_prefactor": 14.1}, {"step": "CH3CH(CH3)NCCHNC(CH)CH3* → CH3CH(CH3)NCCHNC(C)CH3* + H*", "times": "2", "rev-vdW-DF2": [-0.05, 0.73, 6.8, 7.9, 8.8], "r²SCAN+rVV10": [-0.08, 0.77, 6.4, 7.6, 8.5], "optB88-vdW": [0.01, 0.76, 6.5, 7.7, 8.5], "RPBE": [0.0, 0.85, 5.5, 6.8, 7.8], "bonds_at_the_saddle": "C–H 1.54 Å", "log10_prefactor": 14.3}, {"step": "CH3CH(CH3)NCCHNC(C)CH3* → CH3CH(CH3)NCCHN* + CH3CC*", "times": "2", "rev-vdW-DF2": [0.05, 0.82, 5.1, 6.6, 7.6], "r²SCAN+rVV10": [-0.24, 0.73, 6.2, 7.5, 8.4], "optB88-vdW": [0.03, 0.85, 4.9, 6.4, 7.5], "RPBE": [-0.12, 0.91, 4.2, 5.9, 7.0], "bonds_at_the_saddle": "C–N 1.79 Å", "log10_prefactor": 13.9}, {"step": "CH3CH(CH3)NCCHN* → CH3C(CH3)NCCHN* + H*", "times": "2", "rev-vdW-DF2": [-0.55, 0.79, 6.1, 7.3, 8.1], "r²SCAN+rVV10": [-0.52, 0.88, 5.2, 6.5, 7.5], "optB88-vdW": [-0.48, 0.81, 5.9, 7.1, 7.9], "RPBE": [-0.5, 1.0, 3.9, 5.5, 6.6], "bonds_at_the_saddle": "C–H 1.45 Å", "log10_prefactor": 14.2}, {"step": "CH3C(CH3)NCCHN* → CH3C(CH2)NCCHN* + H*", "times": "2", "rev-vdW-DF2": [-0.21, 0.87, 5.1, 6.5, 7.4], "r²SCAN+rVV10": [-0.38, 0.82, 5.6, 6.9, 7.7], "optB88-vdW": [-0.04, 0.94, 4.3, 5.8, 6.8], "RPBE": [0.36, 1.17, 1.9, 3.8, 5.1], "bonds_at_the_saddle": "C–H 1.52 Å", "log10_prefactor": 14.1}, {"step": "CH3C(CH2)NCCHN* → CH3C(CH)NCCHN* + H*", "times": "2", "rev-vdW-DF2": [-0.33, 0.25, 11.6, 12.0, 12.2], "r²SCAN+rVV10": [-0.44, 0.24, 11.7, 12.0, 12.2], "optB88-vdW": [-0.32, 0.28, 11.3, 11.7, 12.0], "RPBE": [-0.43, 0.27, 11.3, 11.7, 12.0], "bonds_at_the_saddle": "C–H 1.67 Å", "log10_prefactor": 14.1}, {"step": "CH3C(CH)NCCHN* → CH3C(C)NCCHN* + H*", "times": "2", "rev-vdW-DF2": [-0.3, 0.32, 11.8, 12.3, 12.6], "r²SCAN+rVV10": [-0.19, 10.4, 11.1, 11.6], "optB88-vdW": [-0.28, 0.36, 11.4, 11.9, 12.3], "RPBE": [-0.43, 0.2, 13.0, 13.1, 13.1], "bonds_at_the_saddle": "C–H 1.57 Å", "log10_prefactor": 15.1}, {"step": "CH3C(C)NCCHN* → CH3C(C)NC* + HCN*", "times": "2", "rev-vdW-DF2": [-0.44, 0.8, 3.0, 4.6], "r²SCAN+rVV10": [-0.6, 0.8, 3.1, 4.7], "optB88-vdW": [-0.35, 1.38, -0.2, 2.2, 3.9], "RPBE": [-0.53, 1.17, 2.0, 4.1, 5.5], "bonds_at_the_saddle": "C–C 1.81 Å", "log10_prefactor": 14.3}, {"step": "CH3C(C)NC* → CH3CC* + CN*", "times": "2", "rev-vdW-DF2": [-0.17, 0.79, 4.5, 5.9, 7.0], "r²SCAN+rVV10": [-0.48, 0.59, 6.5, 7.6, 8.4], "optB88-vdW": [-0.21, 0.75, 4.9, 6.3, 7.2], "RPBE": [-0.03, 0.92, 3.1, 4.8, 6.0], "bonds_at_the_saddle": "N–C 1.89 Å", "log10_prefactor": 12.8}, {"step": "CH3CC* → CH2CC* + H*", "times": "4", "rev-vdW-DF2": [0.12, 0.99, 3.4, 4.9, 6.0], "r²SCAN+rVV10": [0.1, 1.0, 3.2, 4.8, 5.9], "optB88-vdW": [0.16, 1.05, 2.7, 4.4, 5.5], "RPBE": [0.19, 1.15, 1.6, 3.5, 4.8], "bonds_at_the_saddle": "C–H 1.59 Å", "log10_prefactor": 13.6}, {"step": "CH2CC* → CHCC* + H*", "times": "4", "rev-vdW-DF2": [0.03, 0.83, 4.7, 6.0, 6.9], "r²SCAN+rVV10": [-0.09, 0.77, 5.3, 6.5, 7.3], "optB88-vdW": [0.1, 0.95, 3.4, 4.9, 6.0], "RPBE": [0.39, 1.12, 1.5, 3.3, 4.6], "bonds_at_the_saddle": "C–H 1.62 Å", "log10_prefactor": 13.2}, {"step": "CHCC* → CCC* + H*", "times": "4", "rev-vdW-DF2": [-0.13, 0.68, 7.2, 8.2, 9.0], "r²SCAN+rVV10": [-0.19, 0.71, 6.8, 7.9, 8.7], "optB88-vdW": [-0.05, 0.75, 6.4, 7.6, 8.5], "RPBE": [-0.15, 0.69, 7.1, 8.1, 8.9], "bonds_at_the_saddle": "C–H 1.68 Å", "log10_prefactor": 14.2}, {"step": "CN* + H* → HCN*", "times": "2", "rev-vdW-DF2": [0.03, 1.0, 2.5, 4.3, 5.7], "r²SCAN+rVV10": [0.03, 1.07, 1.7, 3.7, 5.1], "optB88-vdW": [0.02, 1.03, 2.2, 4.1, 5.4], "RPBE": [0.11, 0.99, 2.5, 4.4, 5.7], "bonds_at_the_saddle": "C–H 1.41 Å", "log10_prefactor": 13.1}, {"step": "HCN* → HCN(g)", "times": "4", "rev-vdW-DF2": [2.29, 2.29, -6.8, -2.6, 0.3], "r²SCAN+rVV10": [2.67, 2.67, -10.8, -5.9, -2.5], "optB88-vdW": [2.17, 2.17, -5.5, -1.6, 1.2], "RPBE": [1.47, 1.47, 1.9, 4.6, 6.4], "log10_prefactor": 17.5}, {"step": "2 H* → H2*, with no saddle by assumption", "times": "14", "note": "Many starts of H2* fell apart as they relaxed on the learned potential PET-MAD, so the simulation lets it split and rejoin with no saddle, beside any path that has one. DFT didn't test that.", "reaction_energy_eV": {"rev-vdW-DF2": 1.43, "r²SCAN+rVV10": 1.67, "optB88-vdW": 1.3, "RPBE": 1.2}}, {"step": "H2* → H2(g)", "times": "14", "rev-vdW-DF2": [0.04, 0.04, 11.6, 11.5, 11.4], "r²SCAN+rVV10": [0.04, 0.04, 11.7, 11.6, 11.5], "optB88-vdW": [0.05, 0.05, 11.5, 11.4, 11.3], "RPBE": [0.0, 0.0, 12.1, 11.9, 11.8], "log10_prefactor": 11.9}, {"step": "Co* → Co(s)", "note": "r²SCAN+rVV10's energy is left out, since the adatom's borrowed change with spin wouldn't cancel against the solid's own. That functional's simulation still uses it.", "reaction_energy_eV": {"rev-vdW-DF2": -0.96, "optB88-vdW": -0.91, "RPBE": -0.7}}, {"step": "Co(s) + Al* → CoAl(s)", "reaction_energy_eV": {"rev-vdW-DF2": -0.65, "r²SCAN+rVV10": -0.53, "optB88-vdW": -0.62, "RPBE": -0.77}}]}, {"dose": "Al(CH3)2Cl", "sum": "3/2 Al(CH3)2Cl(g) → 1/2 AlCl3(g) + Al(CH3)* + 2/3 CCC* + 3 H2(g)", "steps": [{"step": "Al(CH3)2Cl(g) → Al(CH3)2Cl*", "times": "3/2", "rev-vdW-DF2": [-1.55, 0.0, 4.7, 4.9, 4.8], "r²SCAN+rVV10": [-1.72, 0.0, 4.0, 4.8, 4.8], "optB88-vdW": [-1.54, 0.0, 4.5, 4.9, 4.8], "RPBE": [-0.54, 0.0, 4.9, 4.9, 4.4]}, {"step": "Al(CH3)2Cl* → Al(CH3)Cl* + CH3*", "times": "3/2", "rev-vdW-DF2": [-0.6, 9.9, 10.2, 10.5], "r²SCAN+rVV10": [-0.85, 0.09, 11.2, 11.3, 11.4], "optB88-vdW": [-0.47, 0.26, 9.4, 9.8, 10.1], "RPBE": [-0.5, 0.33, 8.6, 9.2, 9.6], "bonds_at_the_saddle": "Al–C 2.27 Å", "log10_prefactor": 12.1}, {"step": "Al(CH3)Cl* → Al(CH3)* + Cl*", "rev-vdW-DF2": [-0.3, 0.09, 11.2, 11.4, 11.5], "r²SCAN+rVV10": [-0.36, 0.1, 11.1, 11.3, 11.5], "optB88-vdW": [-0.24, 0.12, 10.9, 11.1, 11.3], "RPBE": [-0.2, 0.15, 10.5, 10.8, 11.0], "bonds_at_the_saddle": "Al–Cl 2.60 Å", "log10_prefactor": 12.2}, {"step": "Al(CH3)Cl* → AlCl* + CH3*", "times": "1/2", "rev-vdW-DF2": [-0.28, 0.31, 8.3, 8.8, 9.2], "r²SCAN+rVV10": [-0.37, 0.29, 8.5, 9.0, 9.3], "optB88-vdW": [-0.17, 0.36, 7.7, 8.4, 8.8], "RPBE": [-0.16, 0.37, 7.6, 8.3, 8.7], "bonds_at_the_saddle": "Al–C 2.29 Å", "log10_prefactor": 11.5}, {"step": "AlCl* + Cl* → AlCl2*", "times": "1/2", "rev-vdW-DF2": [0.33, 0.52, 7.3, 8.3, 9.0], "r²SCAN+rVV10": [0.38, 0.6, 6.4, 7.6, 8.3], "optB88-vdW": [0.27, 0.48, 7.8, 8.7, 9.3], "RPBE": [8.1, 8.9, 9.5], "bonds_at_the_saddle": "Al–Cl 2.54 Å", "log10_prefactor": 12.9}, {"step": "AlCl2* + Cl* → AlCl3*, with no saddle by assumption", "times": "1/2", "note": "Many starts of AlCl3* fell apart as they relaxed on the learned potential PET-MAD, so the simulation lets it split and rejoin with no saddle, beside any path that has one. DFT didn't test that.", "reaction_energy_eV": {"rev-vdW-DF2": 0.4, "r²SCAN+rVV10": 0.63, "optB88-vdW": 0.3, "RPBE": 0.29}}, {"step": "AlCl3* → AlCl3(g)", "times": "1/2", "rev-vdW-DF2": [1.95, 1.95, -3.9, -0.4, 2.0], "r²SCAN+rVV10": [2.07, 2.07, -5.1, -1.5, 1.1], "optB88-vdW": [1.96, 1.96, -4.0, -0.5, 1.9], "RPBE": [0.97, 0.97, 6.6, 8.2, 9.3], "log10_prefactor": 16.7}, {"step": "CH3* → CH2* + H*", "times": "2", "rev-vdW-DF2": [-0.11, 0.39, 9.9, 10.5, 10.9], "r²SCAN+rVV10": [-0.19, 0.43, 9.5, 10.2, 10.6], "optB88-vdW": [-0.01, 0.43, 9.4, 10.1, 10.6], "RPBE": [-0.02, 0.44, 9.4, 10.1, 10.5], "bonds_at_the_saddle": "C–H 1.72 Å", "log10_prefactor": 13.9}, {"step": "CH2* → CH* + H*", "times": "2", "rev-vdW-DF2": [-0.65, 0.05, 12.9, 12.9, 12.9], "r²SCAN+rVV10": [-0.65, 0.06, 12.8, 12.8, 12.9], "optB88-vdW": [-0.65, 0.06, 12.7, 12.8, 12.8], "RPBE": [-0.62, 0.06, 12.8, 12.8, 12.9], "bonds_at_the_saddle": "C–H 1.50 Å", "log10_prefactor": 13.3}, {"step": "CH* → C* + H*", "times": "4/3", "rev-vdW-DF2": [-0.14, 0.9, 4.3, 5.9, 6.9], "r²SCAN+rVV10": [-0.25, 0.85, 4.9, 6.3, 7.3], "optB88-vdW": [-0.1, 0.95, 3.8, 5.4, 6.6], "RPBE": [0.11, 1.14, 1.8, 3.8, 5.2], "bonds_at_the_saddle": "C–H 1.53 Å", "log10_prefactor": 13.8}, {"step": "2 C* → C2*", "times": "2/3", "rev-vdW-DF2": [0.5, 1.68, -4.3, -1.2, 1.0], "r²SCAN+rVV10": [0.77, 1.94, -7.0, -3.5, -1.0], "optB88-vdW": [0.38, 1.67, -4.2, -1.1, 1.1], "RPBE": [0.2, 1.73, -4.9, -1.7, 0.6], "bonds_at_the_saddle": "C–C 2.00 Å", "log10_prefactor": 13.6}, {"step": "C2* + CH* → CHCC*", "times": "2/3", "rev-vdW-DF2": [0.06, 0.84, 3.8, 5.3, 6.4], "r²SCAN+rVV10": [0.04, 0.82, 3.9, 5.4, 6.5], "optB88-vdW": [0.09, 0.9, 3.1, 4.7, 5.9], "RPBE": [0.08, 0.76, 4.6, 6.0, 7.0], "bonds_at_the_saddle": "C–C 1.98 Å", "log10_prefactor": 12.7}, {"step": "CHCC* → CCC* + H*", "times": "2/3", "values": "as above"}, {"step": "2 H* → H2*, with no saddle by assumption", "times": "3", "values": "as above"}, {"step": "H2* → H2(g)", "times": "3", "values": "as above"}]}, {"dose": "H2", "sum": "Al(CH3)* + 14/3 CCC* + 17 H2(g) → Al* + 13/6 CH3CHCH2(g) + 5/2 C2H4(g) + 7/2 CH4(g)", "steps": [{"step": "H2(g) → H2*", "times": "17", "rev-vdW-DF2": [-0.04, 0.0, 5.8, 5.7, 5.7], "r²SCAN+rVV10": [-0.04, 0.0, 5.8, 5.7, 5.7], "optB88-vdW": [-0.05, 0.0, 5.8, 5.7, 5.7], "RPBE": [0.0, 0.0, 5.8, 5.7, 5.7]}, {"step": "H2* → 2 H*, with no saddle by assumption", "times": "17", "note": "Many starts of H2* fell apart as they relaxed on the learned potential PET-MAD, so the simulation lets it split and rejoin with no saddle, beside any path that has one. DFT didn't test that.", "reaction_energy_eV": {"rev-vdW-DF2": -1.43, "r²SCAN+rVV10": -1.67, "optB88-vdW": -1.3, "RPBE": -1.2}}, {"step": "CCC* + H* → CHCC*", "times": "14/3", "rev-vdW-DF2": [0.13, 0.81, 4.2, 5.8, 6.8], "r²SCAN+rVV10": [0.19, 0.9, 3.3, 5.0, 6.2], "optB88-vdW": [0.05, 0.8, 4.3, 5.9, 6.9], "RPBE": [0.15, 0.84, 4.0, 5.5, 6.6], "bonds_at_the_saddle": "C–H 1.68 Å", "log10_prefactor": 12.9}, {"step": "CHCC* → C2* + CH*", "times": "5/2", "rev-vdW-DF2": [-0.06, 0.77, 4.9, 6.3, 7.3], "r²SCAN+rVV10": [-0.04, 0.78, 4.9, 6.3, 7.2], "optB88-vdW": [-0.09, 0.81, 4.5, 6.0, 7.0], "RPBE": [-0.08, 0.68, 5.9, 7.2, 8.0], "bonds_at_the_saddle": "C–C 1.98 Å", "log10_prefactor": 13.1}, {"step": "CHCC* + H* → CH2CC*", "times": "13/6", "rev-vdW-DF2": [-0.03, 0.8, 4.1, 5.7, 6.7], "r²SCAN+rVV10": [0.09, 0.86, 3.5, 5.1, 6.3], "optB88-vdW": [-0.1, 0.85, 3.6, 5.2, 6.3], "RPBE": [-0.39, 0.74, 4.8, 6.2, 7.2], "bonds_at_the_saddle": "C–H 1.62 Å", "log10_prefactor": 12.7}, {"step": "CH2CC* + H* → CH3CC*", "times": "13/6", "rev-vdW-DF2": [-0.12, 0.87, 3.2, 4.8, 5.9], "r²SCAN+rVV10": [-0.1, 0.9, 2.9, 4.5, 5.7], "optB88-vdW": [-0.16, 0.89, 3.1, 4.7, 5.8], "RPBE": [-0.19, 0.97, 2.2, 4.0, 5.2], "bonds_at_the_saddle": "C–H 1.59 Å", "log10_prefactor": 12.5}, {"step": "CH3CC* + H* → CH3CHC*", "times": "13/6", "rev-vdW-DF2": [0.17, 0.92, 3.1, 4.8, 6.0], "r²SCAN+rVV10": [0.23, 0.99, 2.3, 4.2, 5.5], "optB88-vdW": [0.13, 0.93, 3.0, 4.7, 6.0], "RPBE": [0.1, 0.89, 3.4, 5.1, 6.3], "bonds_at_the_saddle": "C–H 1.44 Å", "log10_prefactor": 12.9}, {"step": "CH3CHC* + H* → CH3CHCH*", "times": "13/6", "rev-vdW-DF2": [0.48, 0.83, 4.3, 5.8, 7.0], "r²SCAN+rVV10": [0.59, 0.96, 2.9, 4.7, 6.0], "optB88-vdW": [0.43, 0.79, 4.7, 6.2, 7.3], "RPBE": [0.44, 0.75, 5.1, 6.5, 7.6], "bonds_at_the_saddle": "C–H 1.56 Å", "log10_prefactor": 13.2}, {"step": "CH3CHCH* + H* → CH3CHCH2*", "times": "13/6", "rev-vdW-DF2": [0.23, 0.5, 7.5, 8.5, 9.1], "r²SCAN+rVV10": [0.25, 0.52, 7.3, 8.3, 9.0], "optB88-vdW": [0.21, 0.52, 7.3, 8.3, 9.0], "RPBE": [0.21, 0.52, 7.3, 8.3, 9.1], "bonds_at_the_saddle": "C–H 1.68 Å", "log10_prefactor": 12.9}, {"step": "CH3CHCH2* → CH3CHCH2(g)", "times": "13/6", "rev-vdW-DF2": [1.39, 1.39, 3.3, 5.8, 7.6], "r²SCAN+rVV10": [1.67, 1.67, 0.3, 3.4, 5.5], "optB88-vdW": [1.25, 1.25, 4.8, 7.0, 8.6], "RPBE": [0.44, 0.44, 13.0, 13.1, 13.1], "log10_prefactor": 18.0}, {"step": "Al(CH3)* + H* → AlH(CH3)*", "rev-vdW-DF2": [0.12, 0.14, 11.5, 11.8, 12.1], "r²SCAN+rVV10": [0.09, 0.13, 11.8, 12.1, 12.3], "optB88-vdW": [0.1, 0.14, 11.7, 12.0, 12.2], "RPBE": [0.11, 0.13, 11.6, 12.0, 12.2], "bonds_at_the_saddle": "Al–H 2.30 Å", "log10_prefactor": 13.1}, {"step": "AlH(CH3)* + H* → AlH2(CH3)*", "rev-vdW-DF2": [0.17, 0.18, 11.4, 11.9, 12.1], "r²SCAN+rVV10": [0.16, 0.17, 11.6, 12.0, 12.2], "optB88-vdW": [0.16, 0.17, 11.5, 11.9, 12.1], "RPBE": [0.16, 0.17, 11.5, 11.9, 12.2], "bonds_at_the_saddle": "Al–H 2.21 Å", "log10_prefactor": 13.4}, {"step": "AlH2(CH3)* → AlH2* + CH3*", "note": "Its lowest proposed path had no saddle. Any further barrier is the height of a pose on that path over the lowest one.", "rev-vdW-DF2": [0.59, -0.1, 1.9, 3.3], "r²SCAN+rVV10": [0.59, 1.2, -1.2, 1.0, 2.5], "optB88-vdW": [0.63, -0.1, 1.9, 3.3], "RPBE": [0.87, 1.35, -2.9, -0.4, 1.3], "log10_prefactor": 11.5}, {"step": "AlH2* → AlH* + H*", "rev-vdW-DF2": [-0.11, 0.03, 13.0, 13.1, 13.1], "r²SCAN+rVV10": [-0.08, 0.04, 13.0, 13.1, 13.1], "optB88-vdW": [-0.09, 0.04, 13.0, 13.1, 13.1], "RPBE": [-0.09, 0.04, 13.0, 13.1, 13.1], "bonds_at_the_saddle": "Al–H 2.32 Å", "log10_prefactor": 13.3}, {"step": "AlH* → Al* + H*", "rev-vdW-DF2": [-0.25, 0.16, 11.8, 12.1, 12.3], "r²SCAN+rVV10": [-0.26, 0.16, 11.8, 12.0, 12.2], "optB88-vdW": [-0.16, 0.23, 11.1, 11.4, 11.7], "RPBE": [-0.08, 0.3, 10.3, 10.8, 11.2], "bonds_at_the_saddle": "Al–H 2.10 Å", "log10_prefactor": 13.5}, {"step": "C2* + H* → CHC*", "times": "5/2", "rev-vdW-DF2": [-0.28, 1.02, 2.3, 4.2, 5.5], "r²SCAN+rVV10": [-0.32, 1.02, 2.3, 4.2, 5.5], "optB88-vdW": [-0.27, 1.8, 3.8, 5.2], "RPBE": [-0.35, 0.99, 2.5, 4.4, 5.7], "bonds_at_the_saddle": "C–H 1.62 Å", "log10_prefactor": 13.1}, {"step": "CHC* + H* → CH2C*", "times": "5/2", "rev-vdW-DF2": [0.02, 0.92, 3.8, 5.5, 6.7], "r²SCAN+rVV10": [0.06, 0.96, 3.3, 5.1, 6.4], "optB88-vdW": [0.0, 0.95, 3.4, 5.2, 6.5], "RPBE": [-0.16, 0.81, 4.9, 6.4, 7.5], "bonds_at_the_saddle": "C–H 1.48 Å", "log10_prefactor": 13.6}, {"step": "CH2C* + H* → CH2CH*", "times": "5/2", "rev-vdW-DF2": [0.51, 0.88, 3.4, 5.1, 6.2], "r²SCAN+rVV10": [0.62, 1.01, 2.1, 4.0, 5.3], "optB88-vdW": [0.47, 0.86, 3.6, 5.2, 6.4], "RPBE": [0.46, 0.91, 3.1, 4.8, 6.0], "bonds_at_the_saddle": "C–H 1.58 Å", "log10_prefactor": 12.8}, {"step": "CH2CH* + H* → C2H4*", "times": "5/2", "rev-vdW-DF2": [0.2, 0.5, 7.4, 8.4, 9.1], "r²SCAN+rVV10": [0.52, 7.3, 8.3, 9.0], "optB88-vdW": [0.18, 0.52, 7.3, 8.3, 9.0], "RPBE": [0.16, 0.51, 7.4, 8.3, 9.0], "bonds_at_the_saddle": "C–H 1.70 Å", "log10_prefactor": 12.8}, {"step": "C2H4* → C2H4(g)", "times": "5/2", "rev-vdW-DF2": [1.4, 1.4, 2.4, 5.0, 6.7], "r²SCAN+rVV10": [1.69, 1.69, -0.7, 2.4, 4.5], "optB88-vdW": [1.25, 1.25, 4.0, 6.3, 7.8], "RPBE": [0.61, 0.61, 10.8, 11.9, 12.6], "log10_prefactor": 17.2}, {"step": "CH* + H* → CH2*", "times": "5/2", "rev-vdW-DF2": [0.65, 0.69, 5.7, 7.0, 8.0], "r²SCAN+rVV10": [0.65, 0.7, 5.6, 6.9, 7.9], "optB88-vdW": [0.65, 0.71, 5.5, 6.9, 7.9], "RPBE": [0.62, 0.68, 5.8, 7.1, 8.1], "bonds_at_the_saddle": "C–H 1.50 Å", "log10_prefactor": 13.1}, {"step": "CH2* + H* → CH3*", "times": "5/2", "rev-vdW-DF2": [0.11, 0.5, 6.8, 7.8, 8.6], "r²SCAN+rVV10": [0.19, 0.62, 5.5, 6.8, 7.7], "optB88-vdW": [0.01, 0.44, 7.4, 8.3, 9.0], "RPBE": [0.02, 7.3, 8.2, 8.9], "bonds_at_the_saddle": "C–H 1.72 Å", "log10_prefactor": 12.2}, {"step": "CH3* + H* → CH4*", "times": "7/2", "rev-vdW-DF2": [0.46, 2.0, 4.1, 5.6], "r²SCAN+rVV10": [0.7, 1.21, 0.3, 2.7, 4.4], "optB88-vdW": [0.29, 1.0, 2.6, 4.6, 6.0], "RPBE": [-0.03, 0.9, 3.7, 5.5, 6.7], "bonds_at_the_saddle": "C–H 1.51 Å", "log10_prefactor": 13.4}, {"step": "CH4* → CH4(g)", "times": "7/2", "rev-vdW-DF2": [0.12, 0.12, 11.6, 11.6, 11.6], "r²SCAN+rVV10": [0.13, 0.13, 11.5, 11.5, 11.5], "optB88-vdW": [0.15, 0.15, 11.2, 11.3, 11.3], "RPBE": [-0.05, 0.0, 13.0, 13.1, 12.8], "log10_prefactor": 12.6}]}]}, "competing_reactions": {"fastest_steps_of_each_reactant_and_ligand": {"Co(iPr-dad)2*": [{"step": "Co(iPr-dad)2* → Co(CH3CH(CH3)NCHCHNC(CH3)CH3)(iPr-dad)* + H*", "values": "as above"}, {"step": "Co(iPr-dad)2* → Co(iPr-dad)* + iPr-dad*", "note": "Its top is the highest of several saddles.", "rev-vdW-DF2": [-2.15, 0.95, 5.3, 6.9, 8.1], "r²SCAN+rVV10": [-2.1, 0.7, 3.2, 4.9], "optB88-vdW": [-1.92, 0.84, 6.4, 7.8, 8.9], "RPBE": [-2.43, 0.0, 13.0, 13.1, 13.1], "bonds_at_the_saddle": "Co–N 2.71 Å", "log10_prefactor": 15.3}, {"step": "Co(iPr-dad)2* → Co(iPr-dad)2(g)", "rev-vdW-DF2": [2.33, 2.33, -1.5, 2.8, 5.8], "r²SCAN+rVV10": [2.47, 2.47, -3.0, 1.5, 4.7], "optB88-vdW": [2.32, 2.32, -1.3, 2.9, 5.9], "RPBE": [-1.42, 0.0, 13.0, 13.1, 13.1], "log10_prefactor": 23.3}], "Al(CH3)2Cl*": [{"step": "Al(CH3)2Cl* → Al(CH3)2* + Cl*", "note": "Its lowest proposed path had no saddle. Any further barrier is the height of a pose on that path over the lowest one.", "rev-vdW-DF2": [-0.2, 0.0, 13.0, 13.1, 13.1], "r²SCAN+rVV10": [-0.26, 0.0, 13.0, 13.1, 13.1], "optB88-vdW": [-0.14, 0.0, 13.0, 13.1, 13.1], "RPBE": [-0.19, 0.0, 13.0, 13.1, 13.1], "log10_prefactor": 13.1}, {"step": "Al(CH3)2Cl* → Al(CH3)Cl* + CH3*", "values": "as above"}, {"step": "Al(CH3)2Cl* → Al(CH3)2Cl(g)", "rev-vdW-DF2": [1.55, 1.55, 1.4, 4.2, 6.0], "r²SCAN+rVV10": [1.72, 1.72, -0.3, 2.7, 4.8], "optB88-vdW": [1.54, 1.54, 1.6, 4.3, 6.1], "RPBE": [0.54, 0.54, 12.2, 13.1, 13.1], "log10_prefactor": 17.8}], "H2*": [{"step": "H2* → H2(g)", "values": "as above"}, {"step": "H2* → 2 H*", "rev-vdW-DF2": [-1.43, 0.07, 10.5, 10.5, 10.6], "r²SCAN+rVV10": [-1.67, 0.01, 11.1, 11.1, 11.1], "optB88-vdW": [-1.3, 0.08, 10.3, 10.4, 10.5], "RPBE": [-1.2, 0.15, 9.6, 9.8, 10.0], "bonds_at_the_saddle": "H–H 0.76 Å", "log10_prefactor": 11.1}], "iPr-dad*": [{"step": "iPr-dad* → 2 CH3CH(CH3)NCH*", "rev-vdW-DF2": [-0.56, 0.33, 9.9, 10.5, 10.9], "r²SCAN+rVV10": [-0.73, 0.28, 10.5, 11.0, 11.4], "optB88-vdW": [-0.53, 0.36, 9.6, 10.2, 10.7], "RPBE": [-0.71, 0.34, 9.8, 10.4, 10.9], "bonds_at_the_saddle": "C–C 1.79 Å", "log10_prefactor": 13.4}, {"step": "iPr-dad* → CH3CH(CH3)NCHCHNC(CH3)CH3* + H*", "rev-vdW-DF2": [-0.17, 0.62, 7.2, 8.1, 8.8], "r²SCAN+rVV10": [-0.23, 0.59, 7.5, 8.4, 9.0], "optB88-vdW": [-0.04, 0.75, 5.8, 7.0, 7.9], "RPBE": [0.03, 0.81, 5.2, 6.5, 7.4], "bonds_at_the_saddle": "C–H 1.42 Å", "log10_prefactor": 13.6}, {"step": "iPr-dad* → iPr-dad(g)", "rev-vdW-DF2": [3.23, 3.23, -14.1, -8.1, -4.0], "r²SCAN+rVV10": [3.58, 3.58, -17.8, -11.2, -6.6], "optB88-vdW": [3.19, 3.19, -13.6, -7.8, -3.7], "RPBE": [0.92, 0.92, 10.6, 12.2, 13.1], "log10_prefactor": 20.3}], "CH3*": [{"step": "CH3* → CH2* + H*", "values": "as above"}, {"step": "CH3* → CH3(g)", "rev-vdW-DF2": [2.3, 2.3, -7.2, -3.0, -0.2], "r²SCAN+rVV10": [2.32, 2.32, -7.3, -3.2, -0.3], "optB88-vdW": [2.18, 2.18, -5.8, -1.9, 0.8], "RPBE": [1.69, 1.69, -0.7, 2.3, 4.4], "log10_prefactor": 17.2}]}, "the_precursor_alone": {"about": "One dose and purge of the precursor on the clean face at 400 °C, in rev-vdW-DF2's simulation.", "gases_given_off_less_taken_up_per_nm2": {"H2(g)": 12, "HCN(g)": 1.4, "Co(iPr-dad)2(g)": -0.78}, "left_on_each_nm2": {"CCC*": 3.0, "CN*": 1.7, "Co*": 0.24, "C*": 0.11, "C2*": 0.071}, "one_of_its_routes": "Co(iPr-dad)2(g) → Co(s) + 2 HCN(g) + 4 CCC* + 15 H2(g) + 2 CN*", "steps": [{"step": "Co(iPr-dad)2(g) → Co(iPr-dad)2*", "values": "as above"}, {"step": "Co(iPr-dad)2* → Co(CH3CH(CH3)NCHCHNC(CH3)CH3)(iPr-dad)* + H*", "values": "as above"}, {"step": "Co(CH3CH(CH3)NCHCHNC(CH3)CH3)(iPr-dad)* → Co(iPr-dad)* + CH3CH(CH3)NCHCHNC(CH3)CH3*", "values": "as above"}, {"step": "Co(iPr-dad)* → Co(CH3CH(CH3)NCHCHNC(CH3)CH3)* + H*", "values": "as above"}, {"step": "Co(CH3CH(CH3)NCHCHNC(CH3)CH3)* → Co* + CH3CH(CH3)NCHCHNC(CH3)CH3*", "values": "as above"}, {"step": "CH3CH(CH3)NCHCHNC(CH3)CH3* → CH3CH(CH3)NCHCHNC(CH2)CH3* + H*", "times": "2", "values": "as above"}, {"step": "CH3CH(CH3)NCHCHNC(CH2)CH3* → CH3CH(CH3)NCHCHNC(CH)CH3* + H*", "times": "2", "values": "as above"}, {"step": "CH3CH(CH3)NCHCHNC(CH)CH3* → CH3CH(CH3)NCCHNC(CH)CH3* + H*", "times": "2", "values": "as above"}, {"step": "CH3CH(CH3)NCCHNC(CH)CH3* → CH3CH(CH3)NCCHNC(C)CH3* + H*", "times": "2", "values": "as above"}, {"step": "CH3CH(CH3)NCCHNC(C)CH3* → CH3CH(CH3)NCCHN* + CH3CC*", "times": "2", "values": "as above"}, {"step": "CH3CH(CH3)NCCHN* → CH3C(CH3)NCCHN* + H*", "times": "2", "values": "as above"}, {"step": "CH3C(CH3)NCCHN* → CH3C(CH2)NCCHN* + H*", "times": "2", "values": "as above"}, {"step": "CH3C(CH2)NCCHN* → CH3C(CH)NCCHN* + H*", "times": "2", "values": "as above"}, {"step": "CH3C(CH)NCCHN* → CH3C(C)NCCHN* + H*", "times": "2", "values": "as above"}, {"step": "CH3C(C)NCCHN* → CH3C(C)NC* + HCN*", "times": "2", "values": "as above"}, {"step": "CH3C(C)NC* → CH3CC* + CN*", "times": "2", "values": "as above"}, {"step": "CH3CC* → CH2CC* + H*", "times": "4", "values": "as above"}, {"step": "CH2CC* → CHCC* + H*", "times": "4", "values": "as above"}, {"step": "CHCC* → CCC* + H*", "times": "4", "values": "as above"}, {"step": "HCN* → HCN(g)", "times": "2", "values": "as above"}, {"step": "2 H* → H2*, with no saddle by assumption", "times": "15", "values": "as above"}, {"step": "H2* → H2(g)", "times": "15", "values": "as above"}, {"step": "Co* → Co(s)", "values": "as above"}]}, "by_thermodynamics": {"about": "Each reactant's most favourable overall reaction by itself or with the film, whatever its rate, among the calculated solids and this network's gases, by rev-vdW-DF2's free energy at 300 °C.", "Co(iPr-dad)2": {"reaction": "4 CoAl(s) + Co(iPr-dad)2(g) → 4 AlN(s) + 5 Co(s) + 8 C(s) + 8 CH4(g)", "electronic energy, and free energy at 200, 300 and 400 °C with each gas at 1 bar, in eV": {"rev-vdW-DF2": [-12.35, -17.13, -17.98, -18.8], "r²SCAN+rVV10": [-13.73, -18.5, -19.35, -20.18], "optB88-vdW": [-13.22, -18.0, -18.84, -19.67], "RPBE": [-11.36, -16.14, -16.98, -17.81]}, "agreement": "The functionals agree on the sign at 300 °C, where they differ by up to 2.37 eV, or 13% of its mean size."}, "Al(CH3)2Cl": {"reaction": "Al(CH3)2Cl(g) → 1/6 Al4C3(s) + 1/3 AlCl3(s) + 3/2 CH4(g)", "electronic energy, and free energy at 200, 300 and 400 °C with each gas at 1 bar, in eV": {"rev-vdW-DF2": [-1.12], "r²SCAN+rVV10": [-1.42, -1.27, -1.24, -1.2], "optB88-vdW": [-1.3, -1.15, -1.12, -1.08], "RPBE": [-0.7, -0.54, -0.51, -0.48]}}, "H2": "none"}, "decomposition_in_the_gas": {"method": "Single points in Gaussian bases in our DFT code, on PBE0-D3(BJ) structures, for the single steps that a search with the learned potential OrbMol-v2 found likeliest. Saddles have transition-state theory's rates, and bonds that break without one a ceiling, from rejoining at every collision. The rates are for 10 Pa of the vapour in 100 Pa of N2, and are forward ones alone, so less is lost where the products rejoin. Surfaces, chains and routes of several steps aren't counted, and can be far faster. Against 5 measured rates of silanes' and aluminium alkyls' eliminations at high pressure, the rates were off by a mean factor of 18.1 in ωB97M-V, 19.8 in PBE0-D3(BJ) and 86.0 in r²SCAN-D4. As free-energy barriers, in ωB97M-V, 8 differences between them of over 0.2 eV (0.68 on average) were 29% off, and 100% had the right sign. So ωB97M-V missed our pass mark (tenfold, with differences under 50% off and 85% right in sign). No transition metal's rate was checked, nor the slowing at low pressure. These rates aren't in the simulation.", "Co(iPr-dad)2": {"fastest_at_400_°C": "Co(iPr-dad)2 → Co(CH3CH(CH3)NCHCHNCHCH3)(iPr-dad) + CH3", "doubts": ["The total lacks Co(iPr-dad)2 → Co(CH3CH(CH3)NCHCHNH)(iPr-dad) + CH3CHCH2, which has no rate but may be faster."], "log10 of a ceiling on the calculated channels' forward rate per second at 200, 300 and 400 °C": {"ωB97M-V": [-4.6, -0.4, 2.6], "PBE0-D3(BJ)": [-3.8, 0.3, 3.2], "r²SCAN-D4": [-2.3, 1.6, 4.3], "ωB97M(2)": [-4.8, -0.5, 2.5]}}, "Al(CH3)2Cl": {"fastest_at_400_°C": "Al(CH3)2Cl → Al(CH3)Cl + CH3", "doubts": ["Some of these results are doubtful; see the notes after them."], "log10 of a ceiling on the calculated channels' forward rate per second at 200, 300 and 400 °C": {"ωB97M-V": [-21.8, -14.8, -9.9], "PBE0-D3(BJ)": [-19.4, -12.7, -8.2], "r²SCAN-D4": [-18.0, -11.5, -7.2], "ωB97M(2)": [-21.3, -14.4, -9.6], "CCSD(T)": [-20.6, -13.8, -9.1]}, "notes_on_the_results": {"doubts": ["The splitting of Al2(CH3)4Cl2 isn't counted as decomposition. In ωB97M-V, 0.942% of the formula units in 10 Pa are single Al(CH3)2Cl at 100 °C, and 100% at 400 °C. The total lacks their reactions with each other, and the oligomers' own channels."]}}, "H2": {"fastest_at_400_°C": "H2 → 2 H", "log10 of a ceiling on the calculated channels' forward rate per second at 200, 300 and 400 °C": {"ωB97M-V": [-39.8, -31.6, -25.8], "PBE0-D3(BJ)": [-38.0, -30.1, -24.5], "r²SCAN-D4": [-39.4, -31.3, -25.6], "ωB97M(2)": [-39.8, -31.6, -25.8], "CCSD(T)": [-40.2, -31.9, -26.1]}}}}, "simulated_growth": {"about": "Simulated every 25 °C. Growth is the metal's atoms a nm² in the last cycle, and counts from 0.15. It's unlimited, as in chemical vapour deposition, if it's over 30 or if a dose of the precursor by itself still deposits over a quarter as much after 200 to 1,900 s of it, on the shared steps, which lack any traps or routes that this cycle's add. That deposit may then still be changing, by tenfold or more. What one reactant deposits otherwise is named at about that share, and etching is a net loss of the metal. Such rates assume an endless supply of gas. Self-limited growth needn't be saturated, since the cycle may clear the residues that stop a reactant by itself. A window is where growth is self-limited, the metal's share of the deposit is within 9 at.% of the film's, the precursor doesn't go on depositing with its residues, and no foreign solid is named. One is named only if it's favoured at the end of every dose (in unlimited growth, of the precursor's), among the elements and the incomplete set of compounds, nearly all binary, that were calculated. The face also has to hold over one atom a nm² of each of its foreign elements, even if only in whole ligands, so a solid may be favoured within a window too. Of several, the one that gains most for each of its atoms is named, though another may be more stable. Wherever growth passed those tests as self-limited, up to five cycles were also run with the precursor's dose 100 times as long, and likewise with that of any co-reactant with Al or Zn. The precursor's part of a deposit is its metal, and that co-reactant's is all the rest. Unless that part was then under 4.5 atoms a nm², or under 7.5 times the usual growth, whole runs followed with the dose 10 and 100 times as long, and one that swings gives its mean. A rise from one length to the next is steep if each usual dose's length adds over 0.15 atoms a nm², and over a quarter of the usual growth. Growth doesn't count as self-limited where that part passes 45 atoms a nm² (80 for the precursor on a metal, with a co-reactant of Si or B, or with one of Al or Zn where the precursor alone deposits under 0.15) with or after a steep rise, even if it then levels off. Where the hundredfold dose gave under 45, but over 13.5 and over 22.5 times the usual growth, a dose 1,000 times as long was run too, which counts only if its own rise is steep. All those runs start from the clean face, which a longer dose can poison sooner, so a rise can be missed. The amounts are given up to 400 °C, and not for the further runs. All four functionals put every checked deposition from a halide, a carbonyl or RuO4 too far uphill, by about half of its enthalpy's mean size, so a lack of growth, or etching, may be false even where they agree.", "doubt": "The precursor's carbon has no sink in the model's main runs, so any that stays shuts the face, and limits the growth by assumption. A lack of deposition by the precursor alone, or a window's upper end, is therefore no sign that it's stable. In the other limit, if its carbon can also become graphite with no barrier, which may be too easy, the precursor alone first goes on depositing at 475 °C in rev-vdW-DF2. Only bare C atoms and chains become graphite, so any other fragments can jam the face, and delay that by over 100 K.", "rev-vdW-DF2": {"outcomes": {"50 to 300 °C": "no growth of CoAl, with solid AlN favoured", "325 to 650 °C": "self-limited growth"}, "°C": [100, 150, 200, 250, 300, 350, 400], "Co in a cycle": [0, 0, 0.03, 0.12, 0.082, 0.97, 0.79], "Al in a cycle": [0, 0, 0.031, 0.12, 0.083, 0.99, 0.82], "Co from the precursor alone, with no sink for its carbon": [0, 0, 0, 0, 0, 0, 0], "Co from the precursor alone, if its residues can form solids, and its carbon graphite, with no barrier": [0, 0, 0, 0, 0, 0.011, 0.046], "still_changing_in_the_last_cycle": "50 to 100 °C", "earlier_cycles_that_did_grow_where_the_last_doesn't,_if_ten_or_more": {"250 °C": 10}, "C left in broken ligands by its first dose": [16, 15], "at_300_°C_where_the_cycles_give_no_growth": {"left_on_each_nm2": {"Al*": 12, "AlCl*": 8.2, "N*": 4.2, "CN*": 0.36}, "most_limiting_step": "Al(CH3)2Cl* → Al(CH3)Cl* + CH3*, in the dose and purge of Al(CH3)2Cl. Its barrier on the bare face is 0.22 eV. Made ten times faster both ways, it raises the growth a few cycles later from 0.082 to 0.53, the most of 42 tried that pile up no residue. Over the last 20 of 200 more cycles the mean growth is 0.54 with that haste, and 0.082 without."}}, "r²SCAN+rVV10": {"outcomes": {"50 to 175 °C": "no growth of CoAl, with solid AlN favoured", "200 to 225 °C": "no growth of CoAl", "250 °C": "no growth of CoAl, with solid Al4C3 favoured", "275 to 350 °C": "no growth of CoAl, with solid AlN favoured", "375 to 400 °C": "self-limited growth, off the film's composition, with solid AlN favoured", "425 to 500 °C": "self-limited growth", "525 to 600 °C": "self-limited growth, off the film's composition", "625 to 650 °C": "self-limited growth, off the film's composition; a dose converts or removes nearly all of the main solid within reach, so the amounts may depend on that assumed depth"}, "°C": [100, 150, 200, 250, 300, 350, 400], "Co in a cycle": [0, 0, 0, 0.0061, 0.043, 0.14, 0.4], "Al in a cycle": [0.02, 0, 0, 0.077, 0.12, 0.42, 0.78], "Co from the precursor alone, with no sink for its carbon": [0, 0.0096, 0, 0, 0, 0, 0], "Co from the precursor alone, if its residues can form solids, and its carbon graphite, with no barrier": [0, 0.012, 0, 0, 0, 0, 0], "still_changing_in_the_last_cycle": "275 °C", "earlier_cycles_that_did_grow_where_the_last_doesn't,_if_ten_or_more": {"350 °C": 37}, "C left in broken ligands by its first dose": [15, 15, 12], "at_350_°C_where_the_cycles_give_no_growth": {"left_on_each_nm2": {"Al*": 14, "AlCl*": 8.8, "N*": 3.3, "H*": 0.21}, "most_limiting_step": "NH2* + H* → NH3*, in the dose and purge of H2. Its barrier on the bare face is 1.41 eV. Made ten times faster both ways, it raises the growth a few cycles later from 0.14 to 0.47, the most of 44 tried that pile up no residue. Over the last 20 of 200 more cycles the mean growth is 0.49 with that haste, and 0.14 without."}}, "optB88-vdW": {"outcomes": {"50 to 200 °C": "no growth of CoAl, with solid AlN favoured", "225 to 325 °C": "self-limited growth, with solid AlN favoured", "350 to 650 °C": "self-limited growth"}, "°C": [100, 150, 200, 250, 300, 350, 400], "Co in a cycle": [0, 0, 0.04, 0.33, 0.41, 0.95, 0.75], "Al in a cycle": [0, 0, 0.04, 0.33, 0.41, 0.95, 0.81], "Co from the precursor alone, with no sink for its carbon": [0, 0, 0, 0, 0, 0, 0], "Co from the precursor alone, if its residues can form solids, and its carbon graphite, with no barrier": [0, 0, 0, 0, 0, 0.025, 0.12], "still_changing_in_the_last_cycle": "50 and 100 °C", "C left in broken ligands by its first dose": [15, 16, 16], "at_200_°C_where_the_cycles_give_no_growth": {"left_on_each_nm2": {"AlCl*": 8.3, "Al*": 6.7, "NH*": 5.7, "H*": 0.77}}}, "RPBE": {"outcomes": {"50 to 150 °C": "no growth of CoAl, with solid C favoured", "175 to 375 °C": "no growth of CoAl", "400 °C": "no growth of CoAl, with solid C favoured", "425 to 650 °C": "no growth of CoAl"}, "°C": [100, 150, 200, 250, 300, 350, 400], "Co in a cycle": [0, 0, 0, 0, 0, 0, 0], "Al in a cycle": [0, 0, 0, 0, 0.0063, 0.0071, 0], "Co from the precursor alone, with no sink for its carbon": [0, 0, 0, 0, 0, 0, 0], "Co from the precursor alone, if its residues can form solids, and its carbon graphite, with no barrier": [0, 0, 0, 0, 0, 0, 0], "C left in broken ligands by its first dose": [0, 0, 0, 0, 0, 0, 0], "at_400_°C_where_the_cycles_give_no_growth": {"left_on_each_nm2": {"AlCl*": 2.3, "C*": 0.86, "Al(CH3)*": 0.1}}}, "rev-vdW-DF2, if every adsorbate crowds every other": {"50 to 75 °C": "no growth of CoAl", "100 to 125 °C": "no growth of CoAl, with solid AlN favoured", "150 to 175 °C": "no growth of CoAl", "200 °C": "self-limited growth", "225 to 325 °C": "no growth of CoAl", "350 to 650 °C": "self-limited growth"}, "rev-vdW-DF2, if a metal atom can join or leave the film with one halogen, as at a kink": {"50 to 300 °C": "no growth of CoAl, with solid AlN favoured", "325 to 650 °C": "self-limited growth"}}, "one_simulated_cycle": {"about": "Cycle 15 of rev-vdW-DF2's simulation at 375 °C, on each nm². Only the largest amounts are given.", "doses": [{"dose": "Co(iPr-dad)2", "gases_given_off_less_taken_up": {"H2(g)": 14, "HCN(g)": 2.4, "Co(iPr-dad)2(g)": -0.92}, "left_after_its_purge": {"Al*": 11, "AlCl*": 7.3, "CCC*": 3.6, "CN*": 1.3, "C*": 0.07, "C2*": 0.053}, "change_in_solids": {"CoAl(s)": 0.96}}, {"dose": "Al(CH3)2Cl", "gases_given_off_less_taken_up": {"H2(g)": 7.1, "Al(CH3)2Cl(g)": -2.9, "AlCl(g)": 1.4, "HCN(g)": 1.3, "CH3(g)": 0.11, "Al(CH3)Cl2(g)": 0.042}, "left_after_its_purge": {"Al*": 11, "AlCl*": 7.3, "CCC*": 5.4, "Al(CH3)*": 0.42}, "change_in_solids": {"CoAl(s)": -0.034}}, {"dose": "H2", "gases_given_off_less_taken_up": {"H2(g)": -23, "CH4(g)": 7.0, "C2H4(g)": 2.0, "CH3CHCH2(g)": 1.9}, "left_after_its_purge": {"Al*": 12, "AlCl*": 7.3}, "change_in_solids": {"CoAl(s)": -0.02}}]}, "simulated_window_up_to_400_°C": {"rev-vdW-DF2": "325 to 400 °C", "r²SCAN+rVV10": "none", "optB88-vdW": "350 to 400 °C", "RPBE": "none", "agreement": "The functionals disagree on whether there is one.", "rev-vdW-DF2, if every adsorbate crowds every other": "200 and 350 to 400 °C", "rev-vdW-DF2, if a metal atom can join or leave the film with one halogen, as at a kink": "325 to 400 °C", "what the precursor's own deposition leaves of each window if its carbon can also become graphite with no barrier": {"rev-vdW-DF2": "325 to 400 °C", "optB88-vdW": "350 to 400 °C"}, "caveat": "Within rev-vdW-DF2's window, a long dose of the precursor by itself favours solid C. It might go on decomposing on that solid, which the model can't show, so a real window may end far lower.", "solids_within_a_cycle": "At 375 °C rev-vdW-DF2 favours solid AlN after Co(iPr-dad)2, by 0.81 eV an atom; and C after Al(CH3)2Cl, by 1.92 eV an atom. The model keeps such atoms on top, for another dose to remove, so a real film may be less pure, or that solid.", "self-limited growth, without the window's other conditions": {"rev-vdW-DF2": "325 to 400 °C", "r²SCAN+rVV10": "375 to 400 °C", "optB88-vdW": "225 to 400 °C", "RPBE": "none"}}}